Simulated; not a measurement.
{"formula": "Hf4SnS8", "space_group": "R-3m", "property": "relaxed structure and formation energy", "method": {"name": "r²SCAN", "program": "dft", "known_error": "On compounds other than oxides and halides in our tests, it missed measured formation enthalpies by 0.06 eV per atom and volumes by 1.6% on average. Its competing phases and elements may have used any of our builds. Put on one zero, their energies agreed within 0.13 meV per atom in nine of ten, but about one magnetic run in fifty ended in another state."}, "notes": ["A learned potential took the relaxation's first steps, and DFT finished it. No distortion of lower symmetry was looked for, except any that an order of spins or orbitals brings, so the crystal may be unstable against one.", "The values with spin–orbit coupling rest on a further run, with no atom moved. All the others leave it out.", "The hull is built from a list of measured and predicted phases of these elements, in the same method. Most of those were relaxed by a learned potential and then loosely by DFT, which in a few left the potential's cell as it was.", "In our tests the cohesive energies of 22 transition metals missed by 0.4 eV per atom on average, and a compound carries its elements' errors in proportion.", "The states at the Fermi level are averaged over about 0.1 eV.", "A label such as Hf1 counts that element's sites, in the structure's order.", "The formation energy is relative to hcp Hf, grey Sn and orthorhombic S₈.", "Our list of phases has no other structure of this formula, so none was compared."], "structure": {"cell": {"a": 7.2, "c": 20.687}, "sites": [["Hf", "3a", 0, 0, 0], ["Hf", "9e", 0.5, 0, 0], ["Sn", "3b", 0, 0, 0.5], ["S", "6c", 0, 0, 0.263], ["S", "18h", 0.1666, 0.8334, 0.0729]], "relaxed_in": "r²SCAN", "before_relaxation": {"source": "a calculated one from the Alexandria database", "space_group": "R-3m", "cell": {"a": 7.199, "c": 20.92}, "sites": [["Hf", "3a", 0, 0, 0], ["Hf", "9e", 0.5, 0, 0], ["Sn", "3b", 0, 0, 0.5], ["S", "6c", 0, 0, 0.2633], ["S", "18h", 0.1663, 0.8337, 0.0727]]}}, "values": {"formation_energy_eV_per_atom": -1.557, "energy_above_hull_meV_per_atom": 108, "cohesive_energy_eV_per_atom": 5.58, "band_gap_eV": 0.0, "states_at_fermi_level_per_eV_per_atom": 0.35, "unenhanced_sommerfeld_coefficient_mJ_per_K2_per_mol_of_atoms": 0.81, "density_g_per_cm3": 5.84, "volume_Å3_per_atom": 23.81, "magnetic_order": "none", "formation_energy_with_spin_orbit_eV_per_atom": -1.552, "band_gap_with_spin_orbit_eV": 0.0, "states_at_fermi_level_with_spin_orbit_per_eV_per_atom": 0.35, "dimensions_of_bonding": 3, "is_polar": false, "nearest_neighbours_Å": {"Hf–S": 2.54, "Sn–S": 2.84}, "neighbours": {"Hf1": "6 S at 2.57 Å [HfS₆ octahedron]", "Hf2": "6 S (2 at 2.54 and 4 at 2.57 Å) [HfS₆ octahedron]", "Sn": "6 S at 2.84 Å [SnS₆ octahedron, angles 79 to 101°]", "S1": "3 Hf at 2.54 Å", "S2": "3 Hf at 2.57 Å and 1 Sn at 2.84 Å"}, "shortest_distances_of_other_pairs_Å": {"Hf–Hf": 3.6}, "lowest_mixture_of_other_formulas": [{"formula": "HfS2", "space_group": "P-3m1", "share_of_atoms": 0.923, "formation_energy_eV_per_atom": -1.804, "structure_is_from": "the Materials Project"}, {"formula": "Sn", "share_of_atoms": 0.077}], "energy_above_that_mixture_meV_per_atom": 108}, "notes_on_the_results": {"notes": ["Through its 6 S, Hf1 shares edges with 6 Hf, and corners with 6 Sn. Through its 6 S, Hf2 shares edges with 6 Hf and 2 Sn. Through its 6 S, Sn shares edges with 6 Hf, and corners with 6 Hf.", "No lower state came from starting with parallel or opposed spins."]}, "run_times": {"relaxation_and_ground_state": ["The learned potential PET-MAD, first guess at the structure, which DFT may not use (13 atoms): 13 s on 4 vCPUs (AMD EPYC).", "r²SCAN single point, 7 runs (13 atoms): from 8 s (100 k-points, light settings) to 21 s (7×7×7 k-mesh) on 4 vCPUs (AMD EPYC), summing to 1.8 min.", "r²SCAN single point, 4 runs (spin-polarised, light settings): from 9 s (26 atoms, 50 k-points) to 13 s (13 atoms, 100 k-points) on 16 vCPUs, summing to 44 s.", "r²SCAN relaxation (13 atoms, 5×5×5 k-mesh, 5 steps): 9 s on 16 vCPUs (AMD EPYC).", "r²SCAN single point with band energies (13 atoms, 196 k-points, bands at 101 k-points): 15 s on 16 vCPUs (AMD EPYC).", "r²SCAN single point with density of states (13 atoms, 4×4×4 k-mesh, 8×8×8 k-mesh for the density of states): 11 s on 16 vCPUs (AMD EPYC).", "r²SCAN+SOC single point with density of states (13 atoms, 4×4×4 k-mesh, 8×8×8 k-mesh for the density of states): 16 s on 16 vCPUs (AMD EPYC).", "Together these used 33 vCPU-minutes."]}}